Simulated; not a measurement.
{"formula": "Li2MoBr6", "space_group": "R-3", "property": "electric field gradients and quadrupole couplings", "method": {"name": "r²SCAN+U+rVV10 (U = 2.7 eV on Mo)", "program": "dft", "known_error": "In our tests on 74 crystals, none a known magnet or with a U, 83 quadrupole couplings lay typically 10% from the measured ones, but small ones can be far off, and in four salts with nearly degenerate d orbitals Fe's Mössbauer splittings were mostly 1.6 to 3 times too large."}, "notes": ["The gradients are for atoms at rest. Vzz is the tensor's principal value of largest size. A coupling is the size of eQVzz/h, for the isotope's tabulated quadrupole moment Q (Stone, IAEA, INDC(NDS)-0833, 2021).", "The gradients are those of the magnetic state, whose order, uneven filling of the orbitals or slight distortion can give a site a gradient or an asymmetry that the structure's symmetry forbids. Where it makes a site's atoms differ, the largest is given. An NQR line leaves out the hyperfine field of that order, which would split it.", "The remaining notes are on the crystal's structure and ground state.", "r²SCAN+U+rVV10 can choose the wrong magnetic order, or give one to a crystal that really has none."], "caution": "The crystal's structure or ground state is in some doubt; see the notes after the results.", "values": {"sites": {"Li": {"Vzz_1e21_V_per_m2": -0.007, "asymmetry": 0.0, "isotope": "7Li", "quadrupole_coupling_size_MHz": 0.0068, "highest_NQR_line_MHz": 0.0034}, "Mo": {"Vzz_1e21_V_per_m2": 14.4, "asymmetry": 0.0, "isotope": "95Mo", "quadrupole_coupling_size_MHz": 7.67, "highest_NQR_line_MHz": 2.3}, "Br": {"Vzz_1e21_V_per_m2": 23.9, "asymmetry": 0.33, "Vzz_axis": "towards a neighbouring Mo", "isotope": "79Br", "quadrupole_coupling_size_MHz": 179, "highest_NQR_line_MHz": 91.0}}}, "structure": {"cell": {"a": 6.592, "c": 18.273}, "sites": [["Li", "6c", 0, 0, 0.3322], ["Mo", "3a", 0, 0, 0], ["Br", "18f", 0.0025, 0.319, 0.0809]], "relaxed_in": "r²SCAN+U+rVV10 (U = 2.7 eV on Mo)", "starting_structure": "a calculated one, made by putting other elements into a structure from the Materials Project or the Crystallography Open Database and relaxing it with the learned potential PET-OMat"}, "ground_state": {"method": "r²SCAN+U+rVV10", "program": "dft", "energy_above_hull_meV_per_atom": 32, "magnetic_order": "ferromagnetic"}, "notes_on_the_results": {"notes": ["By Löwdin's projections, Br's p orbital along the axis of Vzz holds 1.65 electrons, and the two across it 1.88 each on average. These counts move charge from anions to cations, so they compare only between sites with like neighbours, and to about 0.03 electron. In our tests such counts followed large changes of a gradient, but not always those of about 10%.", "The remaining notes are on the crystal's structure and ground state.", "The gap depends on the magnetic order: on the k-points of the final runs in r²SCAN+U+rVV10, an order with opposed spins at +3.4 meV per Mo has a gap about 0.3 eV wider than the given order's.", "The electrons with a U may settle in several states, and this is the lowest that a search found in this cell.", "The gap in r²SCAN+U+rVV10 may be too narrow, but a U on Mo or W can also open a gap in a crystal that is really a metal."]}, "run_times": {"this_property": ["r²SCAN+U+rVV10 single point with electric field gradients (9 atoms, 200 k-points, spin-polarised): 12 s on 16 vCPUs (Intel Xeon).", "r²SCAN+U+rVV10 single point (9 atoms, 200 k-points, spin-polarised): 16 s on 16 vCPUs (Intel Xeon).", "Together these used 7.5 vCPU-minutes."]}}